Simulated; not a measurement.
{"material": "amorphous Zr₀.₈Ta₀.₂O₂.₁ on GaN", "family": "amorphous insulators on GaN and silicon carbide", "design": {"channel": "GaN", "host": "Zr", "guest": "Ta", "share": 0.2, "nitrogen": 0}, "what": "one periodic stack of amorphous Zr₀.₈Ta₀.₂O₂.₁ and GaN(0001), with two interfaces", "formula": "Ga120Ta6Zr24H18N120O72", "method": "Quenched from the melt with the learned potential PET-MAD, and partly relaxed in r²SCAN with the channel's inner planes held. The barriers use this stack's line-up, HSE06 edges for the channel, and dielectric-dependent PBE0 edges for the vibrating glass. The channel is two mirrored halves, whose backs are capped with hydrogen and face each other across a gap.", "check_against_measurements": {"summary": "Barriers for holes were compared with 18 photoemission values from three groups, mostly of simple oxides on GaN. A change of insulator within one group's values was 0.63 eV off, against 1.03 eV for predicting no change, but among the metal oxides alone it was hardly better than predicting no change. Barriers for electrons failed the same check (1.6 eV off, no better than no change), and oxynitrides, the interface's own dipole and the other properties are unchecked.", "properties": {"barrier for holes": {"bar": "missed, with an error in a change of 0.63 eV, where 0.5 was allowed and predicting no change gives 1.03", "least_change_taken_as_resolved": "0.65 eV"}}, "failed": {"barrier for electrons": "an error in a change of 1.63 eV, against a bar of 0.50 and 1.60 for predicting no change"}}, "known_limit": "Against 12 measured cases on GaN and SiC, ten of this method's conduction edges were within about 0.8 eV, as often high as low. MgO's was about 3 eV too low, and that of an oxide of Al and Ti 1.5 eV too high. So a change in the barrier for electrons between insulators was no better than predicting none.", "caveats": ["By our own rule, a cell is partly crystallised if its cations' strongest Bragg peak is over half a perfect crystal's. Glassy ones have 0.15 to 0.4 of it, and some lie between.", "The hybrid's gaps of these glasses can miss those of real films by about 2 eV either way. Silica's is 9.9 eV against a measured 8.9 (Afanas'ev and Stesmans, 2000), and MgO's barriers on GaN are 2.3 eV for holes and 0.1 for electrons, against a measured 1.2 and 2.8 (Supardan and colleagues, 2019)."], "against_photoemission": "This very pair wasn't compared. In the check's ZrO₂ on GaN, the insulator's conduction edge over the channel's valence edge is 0.32 eV below one group's measured value, and the barrier for holes is 0.75 eV above one group's measured value. This design may miss by another amount.", "quench_ps": 13.8, "partly_crystallised": false, "strongest_bragg_peak_of_the_cations": 0.376, "barriers_ev": {"electrons": 1.199, "holes": 1.196}, "r2scan_gap_at_one_k_point_ev": 2.382, "largest_force_left_ev_angstrom": 0.055, "structure_from_learned_potential": {"lattice_angstrom": [[9.567, 5.524, 0.0], [-9.567, 5.524, 0.0], [0.0, 0.0, 44.312]], "sites_fractional": [["Ga", 0.0005, 0.4975, 0.6316], ["Ga", 0.1694, 0.8305, 0.6324], ["Ga", 0.0033, 0.9961, 0.6345], ["Ga", 0.1697, 0.3315, 0.6294], ["Ga", 0.3365, 0.663, 0.6344], ["Ga", 0.3337, 0.1653, 0.6351], ["Ga", 0.5002, 0.4959, 0.6337], ["Ga", 0.6685, 0.8278, 0.6337], ["Ga", 0.5039, 0.9995, 0.6316], ["Ga", 0.6683, 0.329, 0.6332], ["Ga", 0.8343, 0.6607, 0.6356], ["Ga", 0.835, 0.161, 0.6324], ["N", 0.1698, 0.6632, 0.6192], ["N", 0.3356, 0.0006, 0.619], ["N", 0.168, 0.1633, 0.6183], ["N", 0.3365, 0.5003, 0.6181], ["N", 0.5018, 0.8302, 0.6189], ["N", 0.5006, 0.3295, 0.6196], ["N", 0.6686, 0.6607, 0.6193], ["N", 0.8354, 0.9945, 0.6194], ["N", 0.6704, 0.1636, 0.6184], ["N", 0.8345, 0.4962, 0.6183], ["N", 0.0002, 0.827, 0.6193], ["N", 0.0004, 0.3304, 0.6179], ["Ga", 0.1675, 0.6663, 0.5747], ["Ga", 0.3336, 0.0008, 0.5748], ["Ga", 0.1669, 0.1653, 0.5745], ["Ga", 0.3346, 0.5011, 0.5743], ["Ga", 0.5003, 0.8325, 0.5749], ["Ga", 0.4998, 0.3327, 0.5752], ["Ga", 0.6673, 0.6656, 0.5752], ["Ga", 0.8338, 0.9988, 0.575], ["Ga", 0.6674, 0.1667, 0.5744], ["Ga", 0.8332, 0.5001, 0.5747], ["Ga", 0.9993, 0.8319, 0.5752], ["Ga", 0.9996, 0.333, 0.5741], ["N", 0.0, 0.5, 0.5601], ["N", 0.1667, 0.8333, 0.5601], ["N", 0.0, 0.0, 0.5601], ["N", 0.1667, 0.3333, 0.5601], ["N", 0.3333, 0.6667, 0.5601], ["N", 0.3333, 0.1667, 0.5601], ["N", 0.5, 0.5, 0.5601], ["N", 0.6667, 0.8333, 0.5601], ["N", 0.5, 0.0, 0.5601], ["N", 0.6667, 0.3333, 0.5601], ["N", 0.8333, 0.6667, 0.5601], ["N", 0.8333, 0.1667, 0.5601], ["Ga", 0.0, 0.5, 0.516], ["Ga", 0.1667, 0.8333, 0.516], ["Ga", 0.0, 0.0, 0.516], ["Ga", 0.1667, 0.3333, 0.516], ["Ga", 0.3333, 0.6667, 0.516], ["Ga", 0.3333, 0.1667, 0.516], ["Ga", 0.5, 0.5, 0.516], ["Ga", 0.6667, 0.8333, 0.516], ["Ga", 0.5, 0.0, 0.516], ["Ga", 0.6667, 0.3333, 0.516], ["Ga", 0.8333, 0.6667, 0.516], ["Ga", 0.8333, 0.1667, 0.516], ["N", 0.1667, 0.6667, 0.5015], ["N", 0.3333, 1.0, 0.5015], ["N", 0.1667, 0.1667, 0.5015], ["N", 0.3333, 0.5, 0.5015], ["N", 0.5, 0.8333, 0.5015], ["N", 0.5, 0.3333, 0.5015], ["N", 0.6667, 0.6667, 0.5015], ["N", 0.8333, 1.0, 0.5015], ["N", 0.6667, 0.1667, 0.5015], ["N", 0.8333, 0.5, 0.5015], ["N", 0.0, 0.8333, 0.5015], ["N", 1.0, 0.3333, 0.5015], ["Ga", 0.1667, 0.6667, 0.4574], ["Ga", 0.3333, 1.0, 0.4574], ["Ga", 0.1667, 0.1667, 0.4574], ["Ga", 0.3333, 0.5, 0.4574], ["Ga", 0.5, 0.8333, 0.4574], ["Ga", 0.5, 0.3333, 0.4574], ["Ga", 0.6667, 0.6667, 0.4574], ["Ga", 0.8333, 1.0, 0.4574], ["Ga", 0.6667, 0.1667, 0.4574], ["Ga", 0.8333, 0.5, 0.4574], ["Ga", 0.0, 0.8333, 0.4574], ["Ga", 1.0, 0.3333, 0.4574], ["N", 0.0, 0.5, 0.4429], ["N", 0.1667, 0.8333, 0.4429], ["N", 0.0, 0.0, 0.4429], ["N", 0.1667, 0.3333, 0.4429], ["N", 0.3333, 0.6667, 0.4429], ["N", 0.3333, 0.1667, 0.4429], ["N", 0.5, 0.5, 0.4429], ["N", 0.6667, 0.8333, 0.4429], ["N", 0.5, 0.0, 0.4429], ["N", 0.6667, 0.3333, 0.4429], ["N", 0.8333, 0.6667, 0.4429], ["N", 0.8333, 0.1667, 0.4429], ["Ga", 0.0, 0.5, 0.3987], ["Ga", 0.1667, 0.8333, 0.3987], ["Ga", 0.0, 0.0, 0.3987], ["Ga", 0.1667, 0.3333, 0.3987], ["Ga", 0.3333, 0.6667, 0.3987], ["Ga", 0.3333, 0.1667, 0.3987], ["Ga", 0.5, 0.5, 0.3987], ["Ga", 0.6667, 0.8333, 0.3987], ["Ga", 0.5, 0.0, 0.3987], ["Ga", 0.6667, 0.3333, 0.3987], ["Ga", 0.8333, 0.6667, 0.3987], ["Ga", 0.8333, 0.1667, 0.3987], ["N", 0.1667, 0.6667, 0.3843], ["N", 0.3333, 1.0, 0.3843], ["N", 0.1667, 0.1667, 0.3843], ["N", 0.3333, 0.5, 0.3843], ["N", 0.5, 0.8333, 0.3843], ["N", 0.5, 0.3333, 0.3843], ["N", 0.6667, 0.6667, 0.3843], ["N", 0.8333, 1.0, 0.3843], ["N", 0.6667, 0.1667, 0.3843], ["N", 0.8333, 0.5, 0.3843], ["N", 0.0, 0.8333, 0.3843], ["N", 1.0, 0.3333, 0.3843], ["H", 0.3333, 1.0, 0.3613], ["H", 0.1667, 0.1667, 0.3613], ["H", 0.3333, 0.5, 0.3613], ["H", 0.5, 0.8333, 0.3613], ["H", 0.6667, 0.6667, 0.3613], ["H", 0.6667, 0.1667, 0.3613], ["H", 0.8333, 0.5, 0.3613], ["H", 0.0, 0.8333, 0.3613], ["H", 1.0, 0.3333, 0.3613], ["Ga", 0.995, 0.503, 0.9996], ["Ga", 0.1642, 0.8353, 0.0018], ["Ga", 1.0, 0.0018, 0.9992], ["Ga", 0.1648, 0.3457, 0.003], ["Ga", 0.3379, 0.6781, 0.9983], ["Ga", 0.3331, 0.1745, 0.9998], ["Ga", 0.5003, 0.5082, 0.9987], ["Ga", 0.6699, 0.8429, 0.9994], ["Ga", 0.4957, 0.0097, 0.9991], ["Ga", 0.6658, 0.341, 0.9991], ["Ga", 0.8353, 0.676, 0.0027], ["Ga", 0.8359, 0.17, 0.0014], ["N", 0.1664, 0.6673, 0.0138], ["N", 0.3292, 0.0064, 0.0151], ["N", 0.1646, 0.1733, 0.0133], ["N", 0.337, 0.5112, 0.0145], ["N", 0.5035, 0.8456, 0.0139], ["N", 0.4997, 0.3408, 0.0142], ["N", 0.665, 0.6735, 0.0143], ["N", 0.8358, 0.0034, 0.015], ["N", 0.6675, 0.1735, 0.0128], ["N", 0.8305, 0.5051, 0.0148], ["N", 0.002, 0.8403, 0.0161], ["N", 0.9964, 0.3387, 0.0162], ["Ga", 0.1669, 0.6659, 0.0581], ["Ga", 0.3331, 0.001, 0.0587], ["Ga", 0.1662, 0.1668, 0.0581], ["Ga", 0.335, 0.5025, 0.0585], ["Ga", 0.5006, 0.835, 0.058], ["Ga", 0.5002, 0.3347, 0.0582], ["Ga", 0.6658, 0.6673, 0.0584], ["Ga", 0.8337, 0.9998, 0.0587], ["Ga", 0.6665, 0.1675, 0.0579], ["Ga", 0.833, 0.5, 0.0586], ["Ga", 0.0006, 0.8346, 0.0594], ["Ga", 0.9993, 0.3341, 0.0594], ["N", 0.0, 0.5, 0.0731], ["N", 0.1667, 0.8333, 0.0731], ["N", 0.0, 0.0, 0.0731], ["N", 0.1667, 0.3333, 0.0731], ["N", 0.3333, 0.6667, 0.0731], ["N", 0.3333, 0.1667, 0.0731], ["N", 0.5, 0.5, 0.0731], ["N", 0.6667, 0.8333, 0.0731], ["N", 0.5, 0.0, 0.0731], ["N", 0.6667, 0.3333, 0.0731], ["N", 0.8333, 0.6667, 0.0731], ["N", 0.8333, 0.1667, 0.0731], ["Ga", 0.0, 0.5, 0.1172], ["Ga", 0.1667, 0.8333, 0.1172], ["Ga", 0.0, 0.0, 0.1172], ["Ga", 0.1667, 0.3333, 0.1172], ["Ga", 0.3333, 0.6667, 0.1172], ["Ga", 0.3333, 0.1667, 0.1172], ["Ga", 0.5, 0.5, 0.1172], ["Ga", 0.6667, 0.8333, 0.1172], ["Ga", 0.5, 0.0, 0.1172], ["Ga", 0.6667, 0.3333, 0.1172], ["Ga", 0.8333, 0.6667, 0.1172], ["Ga", 0.8333, 0.1667, 0.1172], ["N", 0.1667, 0.6667, 0.1317], ["N", 0.3333, 1.0, 0.1317], ["N", 0.1667, 0.1667, 0.1317], ["N", 0.3333, 0.5, 0.1317], ["N", 0.5, 0.8333, 0.1317], ["N", 0.5, 0.3333, 0.1317], ["N", 0.6667, 0.6667, 0.1317], ["N", 0.8333, 1.0, 0.1317], ["N", 0.6667, 0.1667, 0.1317], ["N", 0.8333, 0.5, 0.1317], ["N", 0.0, 0.8333, 0.1317], ["N", 1.0, 0.3333, 0.1317], ["Ga", 0.1667, 0.6667, 0.1758], ["Ga", 0.3333, 1.0, 0.1758], ["Ga", 0.1667, 0.1667, 0.1758], ["Ga", 0.3333, 0.5, 0.1758], ["Ga", 0.5, 0.8333, 0.1758], ["Ga", 0.5, 0.3333, 0.1758], ["Ga", 0.6667, 0.6667, 0.1758], ["Ga", 0.8333, 1.0, 0.1758], ["Ga", 0.6667, 0.1667, 0.1758], ["Ga", 0.8333, 0.5, 0.1758], ["Ga", 0.0, 0.8333, 0.1758], ["Ga", 1.0, 0.3333, 0.1758], ["N", 0.0, 0.5, 0.1903], ["N", 0.1667, 0.8333, 0.1903], ["N", 0.0, 0.0, 0.1903], ["N", 0.1667, 0.3333, 0.1903], ["N", 0.3333, 0.6667, 0.1903], ["N", 0.3333, 0.1667, 0.1903], ["N", 0.5, 0.5, 0.1903], ["N", 0.6667, 0.8333, 0.1903], ["N", 0.5, 0.0, 0.1903], ["N", 0.6667, 0.3333, 0.1903], ["N", 0.8333, 0.6667, 0.1903], ["N", 0.8333, 0.1667, 0.1903], ["Ga", 0.0, 0.5, 0.2344], ["Ga", 0.1667, 0.8333, 0.2344], ["Ga", 0.0, 0.0, 0.2344], ["Ga", 0.1667, 0.3333, 0.2344], ["Ga", 0.3333, 0.6667, 0.2344], ["Ga", 0.3333, 0.1667, 0.2344], ["Ga", 0.5, 0.5, 0.2344], ["Ga", 0.6667, 0.8333, 0.2344], ["Ga", 0.5, 0.0, 0.2344], ["Ga", 0.6667, 0.3333, 0.2344], ["Ga", 0.8333, 0.6667, 0.2344], ["Ga", 0.8333, 0.1667, 0.2344], ["N", 0.1667, 0.6667, 0.2489], ["N", 0.3333, 1.0, 0.2489], ["N", 0.1667, 0.1667, 0.2489], ["N", 0.3333, 0.5, 0.2489], ["N", 0.5, 0.8333, 0.2489], ["N", 0.5, 0.3333, 0.2489], ["N", 0.6667, 0.6667, 0.2489], ["N", 0.8333, 1.0, 0.2489], ["N", 0.6667, 0.1667, 0.2489], ["N", 0.8333, 0.5, 0.2489], ["N", 0.0, 0.8333, 0.2489], ["N", 1.0, 0.3333, 0.2489], ["H", 0.3333, 1.0, 0.2719], ["H", 0.1667, 0.1667, 0.2719], ["H", 0.3333, 0.5, 0.2719], ["H", 0.5, 0.8333, 0.2719], ["H", 0.6667, 0.6667, 0.2719], ["H", 0.6667, 0.1667, 0.2719], ["H", 0.8333, 0.5, 0.2719], ["H", 0.0, 0.8333, 0.2719], ["H", 1.0, 0.3333, 0.2719], ["O", 0.1507, 0.2651, 0.7849], ["O", 0.8495, 0.6923, 0.9616], ["O", 0.1701, 0.1198, 0.8285], ["Zr", 0.7478, 0.7744, 0.8663], ["Zr", 0.5289, 0.7107, 0.9299], ["O", 0.4673, 0.2698, 0.8437], ["O", 0.4006, 0.7769, 0.7951], ["O", 0.8324, 0.1853, 0.9039], ["O", 0.2989, 0.4399, 0.8489], ["O", 0.4283, 0.4541, 0.7324], ["O", 0.9511, 0.462, 0.9593], ["O", 0.5148, 0.5874, 0.7915], ["O", 0.344, 0.2157, 0.9581], ["Zr", 0.8556, 0.8134, 0.7583], ["O", 0.8153, 0.6457, 0.7819], ["O", 0.1669, 0.3914, 0.9623], ["O", 0.0836, 0.2103, 0.9193], ["O", 0.317, 0.0061, 0.7969], ["Zr", 0.0132, 0.3275, 0.7663], ["Zr", 0.2993, 0.3142, 0.7023], ["O", 0.0135, 0.2289, 0.8461], ["Zr", 0.2292, 0.1356, 0.7774], ["O", 0.5723, 0.5716, 0.8538], ["O", 0.2252, 0.1387, 0.7323], ["O", 0.1983, 0.9404, 0.9117], ["Zr", 0.863, 0.0188, 0.9274], ["O", 0.337, 0.523, 0.9098], ["O", 0.9211, 0.6592, 0.9107], ["Zr", 0.4447, 0.6218, 0.8281], ["O", 0.4255, 0.7831, 0.9], ["O", 0.0147, 0.9836, 0.7831], ["Ta", 0.9806, 0.0943, 0.8148], ["Zr", 0.8838, 0.2835, 0.8631], ["Zr", 0.1556, 0.9647, 0.7028], ["O", 0.8662, 0.4474, 0.8492], ["O", 0.3116, 0.9232, 0.7263], ["O", 0.1725, 0.6839, 0.9095], ["O", 0.4853, 0.8066, 0.7257], ["O", 0.6847, 0.3987, 0.8085], ["O", 0.6493, 0.3768, 0.8985], ["O", 0.3805, 0.7347, 0.9577], ["O", 0.1701, 0.3429, 0.6716], ["O", 0.6442, 0.3525, 0.9569], ["O", 0.205, 0.8361, 0.6741], ["Zr", 0.6659, 0.4511, 0.8547], ["O", 0.1209, 0.3197, 0.726], ["O", 0.6803, 0.3208, 0.674], ["O", 0.4433, 0.2735, 0.7792], ["Zr", 0.4928, 0.2084, 0.9275], ["O", 0.5047, 0.9949, 0.6738], ["Ta", 0.2919, 0.8407, 0.8169], ["Zr", 0.2935, 0.2653, 0.8576], ["O", 0.4651, 0.4831, 0.6752], ["O", 0.1514, 0.8202, 0.9605], ["O", 0.0345, 0.9864, 0.6742], ["O", 0.8242, 0.6555, 0.8472], ["O", 0.9204, 0.8974, 0.9019], ["O", 0.0984, 0.7454, 0.8188], ["O", 0.4582, 0.0385, 0.9593], ["O", 0.859, 0.9405, 0.8375], ["O", 0.8848, 0.1664, 0.7911], ["Zr", 0.3277, 0.8686, 0.9298], ["O", 0.2749, 0.6663, 0.8459], ["O", 0.9925, 0.9725, 0.9571], ["O", 0.5902, 0.0827, 0.7789], ["O", 0.6738, 0.6773, 0.7346], ["O", 0.005, 0.479, 0.7881], ["O", 0.9064, 0.3479, 0.7273], ["Zr", 0.5635, 0.9002, 0.7664], ["O", 0.9971, 0.478, 0.6747], ["O", 0.6558, 0.7955, 0.6743], ["O", 0.4908, 0.0494, 0.9039], ["Ta", 0.3718, 0.8514, 0.696], ["O", 0.8721, 0.1615, 0.9607], ["Zr", 0.5352, 0.1902, 0.8057], ["Zr", 0.2803, 0.336, 0.9341], ["O", 0.6903, 0.9029, 0.8996], ["O", 0.3497, 0.676, 0.6774], ["Ta", 0.022, 0.837, 0.9299], ["Zr", 0.913, 0.5718, 0.8103], ["Zr", 0.8065, 0.4654, 0.7], ["O", 0.3184, 0.1693, 0.6771], ["O", 0.8693, 0.1679, 0.6743], ["Zr", 0.5863, 0.4877, 0.7629], ["O", 0.4058, 0.948, 0.8478], ["O", 0.0028, 0.8411, 0.7302], ["O", 0.6606, 0.6511, 0.9083], ["O", 0.6972, 0.4349, 0.737], ["Ta", 0.2378, 0.5953, 0.886], ["Zr", 0.5353, 0.6593, 0.7025], ["Zr", 0.9896, 0.339, 0.9348], ["O", 0.6845, 0.1482, 0.8476], ["Ta", 0.0032, 0.3248, 0.6934], ["O", 0.3631, 0.2637, 0.901], ["Zr", 0.5774, 0.9728, 0.873], ["Zr", 0.7377, 0.5451, 0.9306], ["O", 0.833, 0.6257, 0.6761], ["O", 0.5833, 0.8104, 0.8473], ["O", 0.736, 0.9041, 0.769], ["O", 0.6865, 0.86, 0.9571], ["O", 0.4939, 0.5256, 0.9564], ["O", 0.0583, 0.4291, 0.8908]]}, "structure_after_r2scan": {"lattice_angstrom": [[9.567, 5.524, 0.0], [-9.567, 5.524, 0.0], [0.0, 0.0, 44.312]], "sites_fractional": [["Ga", 0.9994, 0.496, 0.6318], ["Ga", 0.1683, 0.8294, 0.6322], ["Ga", 0.0022, 0.9947, 0.6344], ["Ga", 0.1683, 0.3305, 0.6298], ["Ga", 0.335, 0.6625, 0.6344], ["Ga", 0.3323, 0.1641, 0.6351], ["Ga", 0.4985, 0.495, 0.634], ["Ga", 0.667, 0.826, 0.6338], ["Ga", 0.5025, 0.9983, 0.6317], ["Ga", 0.6672, 0.3281, 0.6331], ["Ga", 0.833, 0.6591, 0.6355], ["Ga", 0.8338, 0.1596, 0.6326], ["N", 0.1683, 0.6619, 0.6192], ["N", 0.3347, 0.9997, 0.6189], ["N", 0.1669, 0.1626, 0.6183], ["N", 0.3351, 0.4995, 0.6182], ["N", 0.5007, 0.8293, 0.6189], ["N", 0.4996, 0.329, 0.6197], ["N", 0.6672, 0.6593, 0.6193], ["N", 0.8342, 0.9933, 0.6195], ["N", 0.6694, 0.1624, 0.6185], ["N", 0.8338, 0.495, 0.6183], ["N", 0.9994, 0.8259, 0.6193], ["N", 0.9991, 0.3291, 0.618], ["Ga", 0.1673, 0.6661, 0.5748], ["Ga", 0.3335, 0.0008, 0.5748], ["Ga", 0.1668, 0.1653, 0.5746], ["Ga", 0.3344, 0.501, 0.5744], ["Ga", 0.5002, 0.8325, 0.5749], ["Ga", 0.4996, 0.3328, 0.5753], ["Ga", 0.6671, 0.6654, 0.5753], ["Ga", 0.8336, 0.9987, 0.5751], ["Ga", 0.6673, 0.1665, 0.5745], ["Ga", 0.8332, 0.5, 0.5747], ["Ga", 0.9991, 0.8318, 0.5752], ["Ga", 0.9995, 0.3329, 0.5741], ["N", 0.0, 0.5, 0.5601], ["N", 0.1667, 0.8333, 0.5601], ["N", 0.0, 0.0, 0.5601], ["N", 0.1667, 0.3333, 0.5601], ["N", 0.3333, 0.6667, 0.5601], ["N", 0.3333, 0.1667, 0.5601], ["N", 0.5, 0.5, 0.5601], ["N", 0.6667, 0.8333, 0.5601], ["N", 0.5, 0.0, 0.5601], ["N", 0.6667, 0.3333, 0.5601], ["N", 0.8333, 0.6667, 0.5601], ["N", 0.8333, 0.1667, 0.5601], ["Ga", 0.0, 0.5, 0.516], ["Ga", 0.1667, 0.8333, 0.516], ["Ga", 0.0, 0.0, 0.516], ["Ga", 0.1667, 0.3333, 0.516], ["Ga", 0.3333, 0.6667, 0.516], ["Ga", 0.3333, 0.1667, 0.516], ["Ga", 0.5, 0.5, 0.516], ["Ga", 0.6667, 0.8333, 0.516], ["Ga", 0.5, 0.0, 0.516], ["Ga", 0.6667, 0.3333, 0.516], ["Ga", 0.8333, 0.6667, 0.516], ["Ga", 0.8333, 0.1667, 0.516], ["N", 0.1667, 0.6667, 0.5015], ["N", 0.3333, 1.0, 0.5015], ["N", 0.1667, 0.1667, 0.5015], ["N", 0.3333, 0.5, 0.5015], ["N", 0.5, 0.8333, 0.5015], ["N", 0.5, 0.3333, 0.5015], ["N", 0.6667, 0.6667, 0.5015], ["N", 0.8333, 1.0, 0.5015], ["N", 0.6667, 0.1667, 0.5015], ["N", 0.8333, 0.5, 0.5015], ["N", 0.0, 0.8333, 0.5015], ["N", 1.0, 0.3333, 0.5015], ["Ga", 0.1667, 0.6667, 0.4574], ["Ga", 0.3333, 1.0, 0.4574], ["Ga", 0.1667, 0.1667, 0.4574], ["Ga", 0.3333, 0.5, 0.4574], ["Ga", 0.5, 0.8333, 0.4574], ["Ga", 0.5, 0.3333, 0.4574], ["Ga", 0.6667, 0.6667, 0.4574], ["Ga", 0.8333, 1.0, 0.4574], ["Ga", 0.6667, 0.1667, 0.4574], ["Ga", 0.8333, 0.5, 0.4574], ["Ga", 0.0, 0.8333, 0.4574], ["Ga", 1.0, 0.3333, 0.4574], ["N", 0.0, 0.5, 0.4429], ["N", 0.1667, 0.8333, 0.4429], ["N", 0.0, 0.0, 0.4429], ["N", 0.1667, 0.3333, 0.4429], ["N", 0.3333, 0.6667, 0.4429], ["N", 0.3333, 0.1667, 0.4429], ["N", 0.5, 0.5, 0.4429], ["N", 0.6667, 0.8333, 0.4429], ["N", 0.5, 0.0, 0.4429], ["N", 0.6667, 0.3333, 0.4429], ["N", 0.8333, 0.6667, 0.4429], ["N", 0.8333, 0.1667, 0.4429], ["Ga", 0.0, 0.5, 0.3987], ["Ga", 0.1667, 0.8333, 0.3987], ["Ga", 0.0, 0.0, 0.3987], ["Ga", 0.1667, 0.3333, 0.3987], ["Ga", 0.3333, 0.6667, 0.3987], ["Ga", 0.3333, 0.1667, 0.3987], ["Ga", 0.5, 0.5, 0.3987], ["Ga", 0.6667, 0.8333, 0.3987], ["Ga", 0.5, 0.0, 0.3987], ["Ga", 0.6667, 0.3333, 0.3987], ["Ga", 0.8333, 0.6667, 0.3987], ["Ga", 0.8333, 0.1667, 0.3987], ["N", 0.1667, 0.6667, 0.3843], ["N", 0.3333, 1.0, 0.3843], ["N", 0.1667, 0.1667, 0.3843], ["N", 0.3333, 0.5, 0.3843], ["N", 0.5, 0.8333, 0.3843], ["N", 0.5, 0.3333, 0.3843], ["N", 0.6667, 0.6667, 0.3843], ["N", 0.8333, 1.0, 0.3843], ["N", 0.6667, 0.1667, 0.3843], ["N", 0.8333, 0.5, 0.3843], ["N", 0.0, 0.8333, 0.3843], ["N", 1.0, 0.3333, 0.3843], ["H", 0.3333, 1.0, 0.3613], ["H", 0.1667, 0.1667, 0.3613], ["H", 0.3333, 0.5, 0.3613], ["H", 0.5, 0.8333, 0.3613], ["H", 0.6667, 0.6667, 0.3613], ["H", 0.6667, 0.1667, 0.3613], ["H", 0.8333, 0.5, 0.3613], ["H", 0.0, 0.8333, 0.3613], ["H", 1.0, 0.3333, 0.3613], ["Ga", 0.9939, 0.5005, 0.9991], ["Ga", 0.1639, 0.8331, 0.0017], ["Ga", 0.9997, 0.9993, 0.999], ["Ga", 0.164, 0.3438, 0.0029], ["Ga", 0.3376, 0.6756, 0.9983], ["Ga", 0.3331, 0.1723, 0.9999], ["Ga", 0.4999, 0.5057, 0.9989], ["Ga", 0.6695, 0.8409, 0.9991], ["Ga", 0.4953, 0.0072, 0.9985], ["Ga", 0.665, 0.338, 0.9988], ["Ga", 0.8344, 0.6736, 0.0025], ["Ga", 0.8357, 0.168, 0.0007], ["N", 0.1659, 0.6651, 0.0136], ["N", 0.3293, 0.0044, 0.0148], ["N", 0.1644, 0.1716, 0.0131], ["N", 0.3364, 0.509, 0.0145], ["N", 0.5033, 0.8439, 0.0137], ["N", 0.4996, 0.3387, 0.0142], ["N", 0.6648, 0.6719, 0.0142], ["N", 0.836, 0.0018, 0.0146], ["N", 0.667, 0.171, 0.0126], ["N", 0.8297, 0.5027, 0.0146], ["N", 0.0015, 0.838, 0.0159], ["N", 0.9955, 0.3367, 0.0159], ["Ga", 0.1667, 0.6656, 0.058], ["Ga", 0.3331, 0.0007, 0.0586], ["Ga", 0.1661, 0.1665, 0.0581], ["Ga", 0.3348, 0.5023, 0.0585], ["Ga", 0.5007, 0.835, 0.0579], ["Ga", 0.5003, 0.3345, 0.0582], ["Ga", 0.6658, 0.6673, 0.0583], ["Ga", 0.8337, 0.9997, 0.0585], ["Ga", 0.6664, 0.1671, 0.0577], ["Ga", 0.8328, 0.4997, 0.0585], ["Ga", 0.0005, 0.8344, 0.0593], ["Ga", 0.999, 0.3339, 0.0592], ["N", 0.0, 0.5, 0.0731], ["N", 0.1667, 0.8333, 0.0731], ["N", 0.0, 0.0, 0.0731], ["N", 0.1667, 0.3333, 0.0731], ["N", 0.3333, 0.6667, 0.0731], ["N", 0.3333, 0.1667, 0.0731], ["N", 0.5, 0.5, 0.0731], ["N", 0.6667, 0.8333, 0.0731], ["N", 0.5, 0.0, 0.0731], ["N", 0.6667, 0.3333, 0.0731], ["N", 0.8333, 0.6667, 0.0731], ["N", 0.8333, 0.1667, 0.0731], ["Ga", 0.0, 0.5, 0.1172], ["Ga", 0.1667, 0.8333, 0.1172], ["Ga", 0.0, 0.0, 0.1172], ["Ga", 0.1667, 0.3333, 0.1172], ["Ga", 0.3333, 0.6667, 0.1172], ["Ga", 0.3333, 0.1667, 0.1172], ["Ga", 0.5, 0.5, 0.1172], ["Ga", 0.6667, 0.8333, 0.1172], ["Ga", 0.5, 0.0, 0.1172], ["Ga", 0.6667, 0.3333, 0.1172], ["Ga", 0.8333, 0.6667, 0.1172], ["Ga", 0.8333, 0.1667, 0.1172], ["N", 0.1667, 0.6667, 0.1317], ["N", 0.3333, 1.0, 0.1317], ["N", 0.1667, 0.1667, 0.1317], ["N", 0.3333, 0.5, 0.1317], ["N", 0.5, 0.8333, 0.1317], ["N", 0.5, 0.3333, 0.1317], ["N", 0.6667, 0.6667, 0.1317], ["N", 0.8333, 1.0, 0.1317], ["N", 0.6667, 0.1667, 0.1317], ["N", 0.8333, 0.5, 0.1317], ["N", 0.0, 0.8333, 0.1317], ["N", 1.0, 0.3333, 0.1317], ["Ga", 0.1667, 0.6667, 0.1758], ["Ga", 0.3333, 1.0, 0.1758], ["Ga", 0.1667, 0.1667, 0.1758], ["Ga", 0.3333, 0.5, 0.1758], ["Ga", 0.5, 0.8333, 0.1758], ["Ga", 0.5, 0.3333, 0.1758], ["Ga", 0.6667, 0.6667, 0.1758], ["Ga", 0.8333, 1.0, 0.1758], ["Ga", 0.6667, 0.1667, 0.1758], ["Ga", 0.8333, 0.5, 0.1758], ["Ga", 0.0, 0.8333, 0.1758], ["Ga", 1.0, 0.3333, 0.1758], ["N", 0.0, 0.5, 0.1903], ["N", 0.1667, 0.8333, 0.1903], ["N", 0.0, 0.0, 0.1903], ["N", 0.1667, 0.3333, 0.1903], ["N", 0.3333, 0.6667, 0.1903], ["N", 0.3333, 0.1667, 0.1903], ["N", 0.5, 0.5, 0.1903], ["N", 0.6667, 0.8333, 0.1903], ["N", 0.5, 0.0, 0.1903], ["N", 0.6667, 0.3333, 0.1903], ["N", 0.8333, 0.6667, 0.1903], ["N", 0.8333, 0.1667, 0.1903], ["Ga", 0.0, 0.5, 0.2344], ["Ga", 0.1667, 0.8333, 0.2344], ["Ga", 0.0, 0.0, 0.2344], ["Ga", 0.1667, 0.3333, 0.2344], ["Ga", 0.3333, 0.6667, 0.2344], ["Ga", 0.3333, 0.1667, 0.2344], ["Ga", 0.5, 0.5, 0.2344], ["Ga", 0.6667, 0.8333, 0.2344], ["Ga", 0.5, 0.0, 0.2344], ["Ga", 0.6667, 0.3333, 0.2344], ["Ga", 0.8333, 0.6667, 0.2344], ["Ga", 0.8333, 0.1667, 0.2344], ["N", 0.1667, 0.6667, 0.2489], ["N", 0.3333, 1.0, 0.2489], ["N", 0.1667, 0.1667, 0.2489], ["N", 0.3333, 0.5, 0.2489], ["N", 0.5, 0.8333, 0.2489], ["N", 0.5, 0.3333, 0.2489], ["N", 0.6667, 0.6667, 0.2489], ["N", 0.8333, 1.0, 0.2489], ["N", 0.6667, 0.1667, 0.2489], ["N", 0.8333, 0.5, 0.2489], ["N", 0.0, 0.8333, 0.2489], ["N", 1.0, 0.3333, 0.2489], ["H", 0.3333, 1.0, 0.2719], ["H", 0.1667, 0.1667, 0.2719], ["H", 0.3333, 0.5, 0.2719], ["H", 0.5, 0.8333, 0.2719], ["H", 0.6667, 0.6667, 0.2719], ["H", 0.6667, 0.1667, 0.2719], ["H", 0.8333, 0.5, 0.2719], ["H", 0.0, 0.8333, 0.2719], ["H", 1.0, 0.3333, 0.2719], ["O", 0.1463, 0.2582, 0.7849], ["O", 0.8472, 0.6855, 0.9614], ["O", 0.1777, 0.117, 0.827], ["Zr", 0.748, 0.7707, 0.8663], ["Zr", 0.5296, 0.7036, 0.93], ["O", 0.453, 0.2753, 0.8441], ["O", 0.3951, 0.7708, 0.7936], ["O", 0.8357, 0.1835, 0.9027], ["O", 0.295, 0.4537, 0.851], ["O", 0.4261, 0.4471, 0.7329], ["O", 0.9486, 0.4574, 0.959], ["O", 0.5097, 0.5815, 0.7912], ["O", 0.3425, 0.2078, 0.958], ["Zr", 0.8508, 0.8037, 0.7593], ["O", 0.8087, 0.6326, 0.7825], ["O", 0.1636, 0.3851, 0.9622], ["O", 0.0806, 0.2041, 0.9197], ["O", 0.3091, 0.9953, 0.7948], ["Zr", 0.0108, 0.3226, 0.7676], ["Zr", 0.2956, 0.3098, 0.7027], ["O", 0.0332, 0.2187, 0.8489], ["Zr", 0.2318, 0.1305, 0.7772], ["O", 0.5716, 0.5743, 0.8531], ["O", 0.2206, 0.1329, 0.732], ["O", 0.193, 0.9225, 0.9105], ["Zr", 0.8648, 0.016, 0.9272], ["O", 0.3383, 0.5158, 0.9105], ["O", 0.9194, 0.6492, 0.9108], ["Zr", 0.4464, 0.6255, 0.8274], ["O", 0.4278, 0.7757, 0.8993], ["O", 0.0136, 0.9777, 0.783], ["Ta", 0.9851, 0.0874, 0.815], ["Zr", 0.8929, 0.2779, 0.8616], ["Zr", 0.1485, 0.9579, 0.7029], ["O", 0.8676, 0.4392, 0.8501], ["O", 0.3035, 0.9164, 0.7263], ["O", 0.1737, 0.6662, 0.9114], ["O", 0.4865, 0.8077, 0.7256], ["O", 0.6781, 0.3841, 0.8113], ["O", 0.6385, 0.3674, 0.8986], ["O", 0.3808, 0.7272, 0.9577], ["O", 0.166, 0.3398, 0.6719], ["O", 0.6407, 0.3436, 0.9566], ["O", 0.202, 0.8345, 0.6738], ["Zr", 0.6554, 0.4435, 0.8548], ["O", 0.1174, 0.3156, 0.7265], ["O", 0.679, 0.3191, 0.6739], ["O", 0.4427, 0.2643, 0.7802], ["Zr", 0.4876, 0.1984, 0.9269], ["O", 0.5005, 0.9927, 0.6738], ["Ta", 0.2897, 0.8347, 0.8164], ["Zr", 0.2745, 0.265, 0.8582], ["O", 0.462, 0.482, 0.6754], ["O", 0.1505, 0.8145, 0.9605], ["O", 0.0304, 0.9843, 0.6743], ["O", 0.8203, 0.646, 0.8475], ["O", 0.9194, 0.8897, 0.9022], ["O", 0.096, 0.7417, 0.8177], ["O", 0.458, 0.0299, 0.9583], ["O", 0.8643, 0.9327, 0.8378], ["O", 0.8866, 0.1676, 0.7954], ["Zr", 0.3239, 0.8564, 0.9294], ["O", 0.2821, 0.683, 0.8469], ["O", 0.9915, 0.9668, 0.957], ["O", 0.5887, 0.0797, 0.7805], ["O", 0.6713, 0.6731, 0.7352], ["O", 0.0061, 0.4734, 0.7898], ["O", 0.905, 0.3453, 0.7282], ["Zr", 0.5645, 0.8999, 0.7665], ["O", 0.9948, 0.4747, 0.6749], ["O", 0.6514, 0.7913, 0.6742], ["O", 0.4825, 0.0385, 0.9027], ["Ta", 0.3693, 0.8491, 0.6961], ["O", 0.868, 0.1588, 0.9599], ["Zr", 0.5235, 0.17, 0.8095], ["Zr", 0.2791, 0.3291, 0.9348], ["O", 0.6931, 0.9002, 0.8988], ["O", 0.3438, 0.6746, 0.6772], ["Ta", 0.0181, 0.8267, 0.9299], ["Zr", 0.9089, 0.5644, 0.8123], ["Zr", 0.804, 0.4627, 0.7001], ["O", 0.3153, 0.1676, 0.6768], ["O", 0.8652, 0.1658, 0.6745], ["Zr", 0.5812, 0.4757, 0.7639], ["O", 0.4256, 0.9723, 0.8421], ["O", 0.9944, 0.8321, 0.73], ["O", 0.66, 0.6435, 0.9083], ["O", 0.6905, 0.4292, 0.7364], ["Ta", 0.2433, 0.5879, 0.8855], ["Zr", 0.5354, 0.6569, 0.7032], ["Zr", 0.9895, 0.337, 0.934], ["O", 0.691, 0.1448, 0.8479], ["Ta", 0.9998, 0.3214, 0.6939], ["O", 0.3505, 0.2536, 0.9005], ["Zr", 0.5792, 0.9701, 0.8725], ["Zr", 0.7352, 0.5355, 0.9308], ["O", 0.8295, 0.622, 0.6758], ["O", 0.587, 0.8141, 0.8458], ["O", 0.7359, 0.902, 0.7699], ["O", 0.6862, 0.8535, 0.9568], ["O", 0.4934, 0.5191, 0.9566], ["O", 0.0617, 0.4222, 0.8896]]}, "definitions": "The barrier for holes is the channel's valence edge less the insulator's, and that for electrons is the insulator's conduction edge less the channel's. By our own rule, the glass's valence edge passes over one filled level for every 20 anions, which in oxides usually puts it 0.2 to 0.7 eV under the highest, and with nitrogen can put it further. Its conduction edge passes over up to as many empty levels that are spread over fewer than ten atoms.", "run_times": ["r²SCAN and HSE06 on the channel's crystal (4 atoms): 11 s on 16 vCPUs (Intel Xeon).", "melt, quench and vibrations of the glass with PET-MAD, 6 runs (93 atoms): 1,764 to 1,951 s each on 4 vCPUs (AMD EPYC).", "r²SCAN relaxation of the glass in the DFT code, 6 runs (93 atoms): 109 to 373 s each on 16 vCPUs (AMD EPYC, Intel Xeon).", "levels of the glass in the DFT code, once with HSE06 and twice with dielectric-dependent PBE0, 6 runs (93 atoms): 173 to 375 s each on 16 vCPUs (AMD EPYC).", "melt and quench of the insulator on the channel with PET-MAD, 10 runs (270 atoms): 795 to 1,571 s each on 16 vCPUs (AMD EPYC, Intel Xeon).", "r²SCAN relaxation of the stack in the DFT code, 10 runs (360 atoms): 371 to 1,158 s each on 16 vCPUs (AMD EPYC, Intel Xeon)."]}